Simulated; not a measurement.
{"formula": "Sc3SeS2", "space_group": "Immm", "property": "surface energy and work function", "of": {"face": "(0 1 1)", "termination": "half a plane of Se, with Sc at 0.86 Å beneath it as cut"}, "method": {"name": "r²SCAN on a slab", "program": "dft", "known_error": "In our r²SCAN tests, work functions were 0.2 eV too low on average and up to 0.7 (37 faces of 16 crystals), and five elements' mean surface energies within 21% of measurement; compounds' are untested."}, "notes": ["The surface stress is rough: in our test on one face of a metal, it went from 0.8 to 1.9 N/m with the mesh and the thickness.", "The cut leaves half of one plane on each side, and a face that ends in a whole plane can have very different values.", "The cut breaks 12.9 Sc–Se (2.65 to 2.76 Å), 8.6 Sc–S (2.65 Å) and 8.6 Sc–Sc (3.60 Å) bonds per nm², for the two new faces together.", "The slab is bare and stoichiometric. A learned potential (PET-OMat) chose its cut and starting positions, from which r²SCAN relaxed it. A reconstruction may have been missed, and no other thickness was tried."], "values": {"surface_energy_J_per_m2": 0.84, "work_function_eV": 3.71, "tensile_surface_stress_averaged_over_directions_N_per_m": 1.5, "outer_atoms_move_out_from_slab_middle_A": {"Se": 0.12}}, "structure": {"cell": {"a": 3.742, "b": 5.292, "c": 11.253}, "sites": [["Sc", "2a", 0, 0, 0], ["Sc", "4i", 0, 0, 0.3193], ["Se", "2d", 0.5, 0, 0.5], ["S", "4j", 0.5, 0, 0.1632]], "relaxed_in": "r²SCAN", "starting_structure": "a calculated one from the Alexandria database", "slab": {"atoms": 36, "thickness_A": 14.4, "surface_cell": {"a": 6.49, "b": 7.48, "gamma": 106.7}}}, "ground_state": {"method": "r²SCAN", "program": "dft", "energy_above_hull_meV_per_atom": 53, "magnetic_order": "none"}, "notes_on_the_results": {"notes": ["Another cut of this face gives 0.94 J/m², as the mean of its two sides."]}, "run_times": {"this_property": ["The learned potential PET-OMat, first guess at the structure, which DFT may not use (6 atoms): 8 s on 4 vCPUs (Intel Xeon).", "The learned potential PET-OMat, screening and relaxations of candidate slabs, 3 runs (at most 112 atoms): from 31 s (1 face) to 2.5 min (14 faces) on 16 vCPUs (AMD EPYC), summing to 3.5 min.", "r²SCAN relaxation in a fixed cell (30 atoms, 40 k-points, cell with vacuum, 5 steps): 67 s on 16 vCPUs (Intel Xeon).", "r²SCAN single point, 2 runs: 37 s (6 atoms, 1,875 k-points) and 63 s (30 atoms, 75 k-points, cell with vacuum) on 4 vCPUs.", "r²SCAN relaxation in a fixed cell, 3 runs (cell with vacuum, 5 steps): from 32 s (36 atoms, 35 k-points) to 51 s (36 atoms, 30 k-points) on 16 vCPUs (AMD EPYC), summing to 2.0 min.", "r²SCAN single point, 6 runs: from 22 s (6 atoms, 1,890 k-points) to 67 s (36 atoms, 72 k-points, cell with vacuum) on 16 vCPUs, summing to 4.5 min.", "Together these used 3.1 vCPU-hours.", "These runs were for 4 cuts of its faces together."]}}